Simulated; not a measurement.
{"formula": "CeB2C", "space_group": "R-3m", "property": "orbital make-up of the electronic states", "method": {"name": "r²SCAN, with Löwdin's projections of the states", "program": "our DFT code", "known_error": "In our tests on 61 crystals, our DFT code and VASP agreed within 0.05 eV on a centre and 1 point on a share nine times in ten, but another choice of orbitals often changes a share by 10 to 60% of itself, and typically moves a centre by 0.1 eV, or by 0.3 for an early metal's d and 0.7 for a metal's p."}, "notes": ["Our DFT code projects the states on free atoms' orbitals, made orthogonal by Löwdin's method, and our own script averages over energy, so counts and shares are approximate.", "A shell's centre is the mean energy of the middle 80% of its filled states, over all its element's atoms, and its marks are the means around their 10% and 90% points. Its count includes its share of the bonds, so a formally empty shell has one too.", "Energies are from the Fermi level, and states are counted down to −12 eV, or −17 for Ce 5d, B 2p and C 2p. A shell may have gaps between its marks, so its centre is a mean and needn't be a level. Weight in a distant band can pull a mark far out, and the centre too.", "Densities of states are of both spins, and are converged to about 5%, except beside narrow peaks and in dips. Those at the Fermi level are averaged over about 0.1 eV, so beside a steep edge they take in its tail.", "The rest of the states lies in shells that aren't named, such as most elements' outer s, or in no orbital, as between the atoms. Most metals' empty p shells aren't projected on, so their neighbours' counts and shares take in part of that weight.", "The d shell of Ce is wide enough to take in part of the neighbours' states, so its weight in the filled states and at the Fermi level can be too high.", "These states are calculated without spin–orbit coupling, which would split Ce 4f.", "The remaining notes are on the crystal's structure and ground state.", "r²SCAN leaves the 4f electron of trivalent Ce at the Fermi level, which can make an insulator a metal. A partly filled 4f shell has several states in r²SCAN, and a calculation can end in one that is up to 0.1 eV per atom above the lowest.", "r²SCAN can give a metal moments that are too large, or that the real one lacks, and can choose the wrong order."], "caution": "The crystal's structure or ground state is in some doubt; see the notes after the results.", "values": {"filled_shells": {"Ce 5d": {"electrons_per_atom": 2.0, "centre_eV": -3.64, "lower_mark_eV": -10.8, "upper_mark_eV": -0.7}, "Ce 4f": {"electrons_per_atom": 1.0, "centre_eV": -0.84, "lower_mark_eV": -3.3, "upper_mark_eV": -0.1}, "B 2p": {"electrons_per_atom": 2.3, "centre_eV": -4.47, "lower_mark_eV": -9.8, "upper_mark_eV": -1.3}, "C 2p": {"electrons_per_atom": 3.1, "centre_eV": -4.73, "lower_mark_eV": -9.4, "upper_mark_eV": -1.4}}, "states_at_the_fermi_level_per_eV_per_atom": 0.54, "mean_states_per_eV_per_atom_in_ranges_from_the_fermi_level": {"−1.5 to 0 eV": 0.37, "−0.3 to 0 eV": 0.4, "0 to 0.3 eV": 0.82, "0 to 1.5 eV": 2.09}, "shares_at_the_fermi_level_percent": {"Ce 4f": 76, "Ce 5d": 11, "B 2p": 7, "C 2p": 4, "the rest": 2}, "states_at_the_fermi_level_per_eV_per_atom_of_its_element": {"Ce 5d": 0.23, "Ce 4f": 1.64, "B 2p": 0.076, "C 2p": 0.088}}, "structure": {"cell": {"a": 6.617, "c": 11.304}, "sites": [["Ce", "3a", 0, 0, 0], ["Ce", "6c", 0, 0, 0.3126], ["B", "18g", 0.2754, 0, 0.5], ["C", "9d", 0.5, 0, 0.5]], "relaxed_in": "r²SCAN", "starting_structure": "a measured one from the Crystallography Open Database"}, "ground_state": {"method": "r²SCAN", "program": "our DFT code", "energy_above_hull_meV_per_atom": 0, "magnetic_order": "antiferromagnetic"}, "notes_on_the_results": {"notes": ["Within 1.5 eV of the Fermi level the density of states, per eV and atom and averaged over about 0.1 eV, is highest (3.87) at +0.55 eV. It stays above half of that from +0.38 to +0.93 eV. Within 1.5 eV of the Fermi level it is lowest (0.31) at −1.05 eV.", "The remaining notes are on the crystal's structure and ground state.", "Learned potentials relaxed some other structures of this formula and put them higher, and DFT didn't calculate them, so one may still be lower."]}, "run_times": {"this_property": ["Our DFT code, r²SCAN single point with density of states (24 atoms, 7×7×7 k-mesh, 12×12×12 k-mesh for the density of states, spin-polarised): 46 s on 16 vCPUs (AMD EPYC)."]}}